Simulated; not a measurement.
{"formula": "HfZr5N5", "space_group": "C2/m", "property": "relaxed structure and formation energy", "method": {"name": "r²SCAN", "program": "dft", "known_error": "On compounds other than oxides and halides in our tests, it missed measured formation enthalpies by 0.06 eV per atom and volumes by 1.6% on average. Its competing phases and elements may have used any of our builds. Put on one zero, their energies agreed within 0.13 meV per atom in nine of ten, but about one magnetic run in fifty ended in another state."}, "notes": ["A learned potential took the relaxation's first steps, and DFT finished it. No distortion of lower symmetry was looked for, except any that an order of spins or orbitals brings, so the crystal may be unstable against one.", "The values with spin–orbit coupling rest on a further run, with no atom moved. All the others leave it out.", "The hull is built from a list of measured and predicted phases of these elements, in the same method. Most of those were relaxed by a learned potential and then loosely by DFT, which in a few left the potential's cell as it was.", "In our tests the cohesive energies of 22 transition metals missed by 0.4 eV per atom on average, and a compound carries its elements' errors in proportion.", "The states at the Fermi level are averaged over about 0.1 eV.", "A label such as Zr1 counts that element's sites, in the structure's order.", "The formation energy is relative to hcp Hf, ω-Zr (lower in r²SCAN than its usual form) and N₂ molecules.", "Our list of phases has no other structure of this formula, so none was compared."], "structure": {"cell": {"a": 10.254, "b": 4.591, "c": 6.453, "beta": 108.64}, "sites": [["Hf", "2a", 0, 0, 0], ["Zr", "2c", 0, 0, 0.5], ["Zr", "4i", 0.3255, 0, 0.6671], ["Zr", "4i", 0.3298, 0, 0.1626], ["N", "2b", 0, 0.5, 0], ["N", "4i", 0.1621, 0, 0.3258], ["N", "4i", 0.164, 0, 0.8383]], "relaxed_in": "r²SCAN", "before_relaxation": {"source": "a calculated one from the Alexandria database", "space_group": "C2/m", "cell": {"a": 10.321, "b": 4.608, "c": 6.492, "beta": 108.64}, "sites": [["Hf", "2a", 0, 0, 0], ["Zr", "2c", 0, 0, 0.5], ["Zr", "4i", 0.3249, 0, 0.6679], ["Zr", "4i", 0.3294, 0, 0.161], ["N", "2b", 0, 0.5, 0], ["N", "4i", 0.1616, 0, 0.3258], ["N", "4i", 0.163, 0, 0.8375]]}}, "values": {"formation_energy_eV_per_atom": -1.788, "energy_above_hull_meV_per_atom": 15, "cohesive_energy_eV_per_atom": 7.13, "band_gap_eV": 0.0, "states_at_fermi_level_per_eV_per_atom": 0.4, "unenhanced_sommerfeld_coefficient_mJ_per_K2_per_mol_of_atoms": 0.95, "density_g_per_cm3": 8.13, "volume_Å3_per_atom": 13.08, "magnetic_order": "none", "formation_energy_with_spin_orbit_eV_per_atom": -1.788, "band_gap_with_spin_orbit_eV": 0.0, "states_at_fermi_level_with_spin_orbit_per_eV_per_atom": 0.4, "dimensions_of_bonding": 3, "is_polar": false, "nearest_neighbours_Å": {"Hf–N": 2.22, "Zr–N": 2.24}, "neighbours": {"Hf": "6 N (2 at 2.22, 2 at 2.24 and 2 at 2.30 Å) and 12 Zr at 3.20 to 3.26 Å [HfN₆ octahedron]", "Zr1": "4 N (2 at 2.28 and 2 at 2.29 Å), 10 Zr (2 at 3.16, 4 at 3.26 and 4 at 3.30 Å) and 2 Hf at 3.23 Å", "Zr2": "5 N (1 at 2.27, 3 at 2.30 and 1 at 2.31 Å), 10 Zr at 3.16 to 3.35 Å and 2 Hf at 3.26 Å", "Zr3": "5 N at 2.24 to 2.31 Å, 9 Zr at 3.18 to 3.35 Å and 3 Hf (1 at 3.20 and 2 at 3.25 Å)", "N1": "2 Hf at 2.30 Å and 4 Zr at 2.31 Å", "N2 and N3": "1 Hf at 2.22 to 2.24 Å and 5 Zr at 2.24 to 2.30 Å"}, "lowest_mixture_of_other_formulas": [{"formula": "ZrN", "space_group": "P6_3/mmc", "share_of_atoms": 0.364, "formation_energy_eV_per_atom": -1.953, "structure_is_from": "our own calculations"}, {"formula": "HfZrN2", "space_group": "P6_3/mmc", "share_of_atoms": 0.364, "formation_energy_eV_per_atom": -1.97, "structure_is_from": "Alexandria"}, {"formula": "Zr2N", "space_group": "P4_2/mnm", "share_of_atoms": 0.273, "formation_energy_eV_per_atom": -1.38, "structure_is_from": "the Materials Project"}], "energy_above_that_mixture_meV_per_atom": 15}, "notes_on_the_results": {"notes": ["Through its 6 N, Hf shares edges with 12 Zr, and corners with 2 Hf (Hf–N–Hf 180°) and 4 Zr. Through its 4 N, Zr1 shares edges with 2 Hf and 2 Zr, and corners with 12 Zr (Zr–N–Zr 91 to 178°). Through its 5 N, Zr2 shares edges with 2 Hf and 6 Zr, and corners with 2 Hf and 7 Zr (Zr–N–Zr 91 to 180°). Through its 5 N, Zr3 shares edges with 3 Hf and 5 Zr, and corners with 9 Zr (Zr–N–Zr 91 to 180°).", "The ZrN in the mixture lies 16 meV per atom below a measured form, which is in space group Fm-3m (COD 1538058).", "The relaxed crystal is itself among the listed phases, one from Alexandria.", "No lower state came from starting with parallel or opposed spins. The relaxation ended with a net 0.17 μB in its cell of 11 atoms, which counts as only a trace, so the final run had no spin."]}, "run_times": {"relaxation_and_ground_state": ["The learned potential PET-MAD, first guess at the structure, which DFT may not use (11 atoms): 11 s on 4 vCPUs (Intel Xeon).", "r²SCAN single point, 3 runs (11 atoms): from 11 s (240 k-points, light settings) to 13 s (288 k-points, light settings) on 4 vCPUs (AMD EPYC), summing to 36 s.", "r²SCAN single point, 10 runs: from 8 s (11 atoms, 240 k-points, spin-polarised, light settings) to 33 s (22 atoms, 120 k-points, spin-polarised, light settings) on 16 vCPUs, summing to 2.9 min.", "r²SCAN relaxation, 2 runs (11 atoms): 10 s (600 k-points, 4 steps) and 31 s (288 k-points, spin-polarised, 5 steps) on 16 vCPUs (AMD EPYC).", "r²SCAN single point with band energies (11 atoms, 288 k-points, bands at 424 k-points): 21 s on 16 vCPUs (AMD EPYC).", "r²SCAN single point with density of states (11 atoms, 135 k-points, 1,080-point k-mesh for the density of states): 12 s on 16 vCPUs (AMD EPYC).", "r²SCAN+SOC single point with density of states (11 atoms, 135 k-points, 1,080-point k-mesh for the density of states): 52 s on 16 vCPUs (Intel Xeon).", "Together these used 83 vCPU-minutes."]}}